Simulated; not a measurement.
{"formula": "K3YNp2Te6", "space_group": "C2/m", "property": "electric field gradients and quadrupole couplings", "method": {"name": "r²SCAN+rVV10", "program": "dft", "known_error": "In our tests on 74 crystals, none a known magnet or with a U, 83 quadrupole couplings lay typically 10% from the measured ones, but small ones can be far off, and in four salts with nearly degenerate d orbitals Fe's Mössbauer splittings were mostly 1.6 to 3 times too large."}, "notes": ["The gradients are for atoms at rest. Vzz is the tensor's principal value of largest size. A coupling is the size of eQVzz/h, for the isotope's tabulated quadrupole moment Q (Stone, IAEA, INDC(NDS)-0833, 2021). A site's number counts its element's sites in the structure's order.", "Spin–orbit coupling is left out, which can move the gradients at and beside Np and Te. In our tests it moved some heavy elements' by next to nothing, and Bi's in Bi₂Se₃ by over half.", "The remaining notes are on the crystal's structure and ground state.", "A partly filled 5f shell has several states in r²SCAN, and a calculation can end in one that is up to 0.1 eV per atom above the lowest, with another gap and another ranking of the magnetic orders.", "The ground state's moments on neptunium are the spins alone, without the orbital moments that spin–orbit coupling brings. The real moments on neptunium, and their order, may be quite different, or they may vanish.", "With moments on an open 5f shell, the gap in r²SCAN+rVV10 was typically one to two thirds of HSE06's in our tests, both without spin–orbit coupling, which may narrow them.", "With spin–orbit coupling a gap in r²SCAN+rVV10 is usually too narrow, so it needn't be nearer the real one than the gap without.", "r²SCAN+rVV10 can choose the wrong magnetic order, or give one to a crystal that really has none."], "caution": "Some of these results are doubtful; see the notes after them.", "values": {"sites": {"K1": {"Vzz_1e21_V_per_m2": -0.81, "asymmetry": 0.26, "Vzz_axis": "at 43° to its shortest bond (to Te)", "isotope": "39K", "quadrupole_coupling_size_MHz": 1.18, "highest_NQR_line_MHz": 0.598}, "K2": {"Vzz_1e21_V_per_m2": -0.77, "asymmetry": 0.08, "Vzz_axis": "at 42° to its shortest bond (to Te)", "isotope": "39K", "quadrupole_coupling_size_MHz": 1.13, "highest_NQR_line_MHz": 0.565}, "Y": {"Vzz_1e21_V_per_m2": -0.23, "asymmetry": 0.38}, "Np": {"Vzz_1e21_V_per_m2": null}, "Te1": {"Vzz_1e21_V_per_m2": 3.08, "asymmetry": 0.38}, "Te2": {"Vzz_1e21_V_per_m2": 2.98, "asymmetry": 0.38}}}, "structure": {"cell": {"a": 7.867, "b": 13.653, "c": 8.512, "beta": 108.05}, "sites": [["K", "2a", 0, 0, 0], ["K", "4g", 0, 0.3314, 0], ["Y", "2d", 0, 0.5, 0.5], ["Np", "4h", 0, 0.1662, 0.5], ["Te", "4i", 0.2445, 0, 0.7157], ["Te", "8j", 0.235, 0.3364, 0.7149]], "relaxed_in": "r²SCAN+rVV10", "starting_structure": "a calculated one from the Alexandria database"}, "ground_state": {"method": "r²SCAN+rVV10", "program": "dft", "energy_above_hull_meV_per_atom": 0, "magnetic_order": "antiferromagnetic"}, "notes_on_the_results": {"notes": ["In 10²¹ V/m², Vzz comes out as −4.04 (asymmetry 0.93) at Np. That isn't given as a value, since the f shell may be partly filled, and this calculation can't be relied on for which of its orbitals are filled.", "The gradients are those of the magnetic state, whose order, uneven filling of the orbitals or slight distortion can give a site a gradient or an asymmetry that the structure's symmetry forbids. Where it makes a site's atoms differ, the largest is given. Vzz runs from +2.57 to +2.98 at Te2. An NQR line leaves out the hyperfine field of that order, which would split it.", "Where the asymmetry is near 1, Vzz's sign and axis say little.", "The remaining notes are on the crystal's structure and ground state.", "In its magnetic order, a distortion strains the crystal by up to 0.2%, which is averaged out in the structure that is given.", "The ground state's band edges weren't searched for again with spin–orbit coupling, so its gap with that may be too wide."]}, "run_times": {"this_property": ["r²SCAN+rVV10 single point with electric field gradients (24 atoms, 72 k-points, spin-polarised): 4.8 min on 16 vCPUs (Intel Xeon)."]}}